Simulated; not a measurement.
{"formula": "Ba2IrPd3Sn4", "space_group": "P-4m2", "property": "orbital make-up of the electronic states", "method": {"name": "r²SCAN, with Löwdin's projections of the states", "program": "our DFT code", "known_error": "In our tests on 61 crystals, our DFT code and VASP agreed within 0.05 eV on a centre and 1 point on a share nine times in ten, but another choice of orbitals often changes a share by 10 to 60% of itself, and typically moves a centre by 0.1 eV, or by 0.3 for an early metal's d and 0.7 for a metal's p."}, "notes": ["Our DFT code projects the states on free atoms' orbitals, made orthogonal by Löwdin's method, and our own script averages over energy, so counts and shares are approximate.", "A shell's centre is the mean energy of the middle 80% of its filled states, over all its element's atoms, and its marks are the means around their 10% and 90% points. Its count includes its share of the bonds, so a formally empty shell has one too.", "Energies are from the Fermi level, and states are counted down to −12 eV, or −17 for Ba 5p, Sn 5s and Sn 5p. A shell may have gaps between its marks, so its centre is a mean and needn't be a level. Weight in a distant band can pull a mark far out, and the centre too.", "Densities of states are of both spins, and are converged to about 5%, except beside narrow peaks and in dips. Those at the Fermi level are averaged over about 0.1 eV, so beside a steep edge they take in its tail.", "The rest of the states lies in shells that aren't named, such as most elements' outer s, or in no orbital, as between the atoms. Most metals' empty p shells aren't projected on, so their neighbours' counts and shares take in part of that weight.", "The empty d shell of Ba is projected on for the shares, and not for the counts.", "The d shell of Ba is wide enough to take in part of the neighbours' states, so its weight at the Fermi level can be too high.", "These states are calculated without spin–orbit coupling, which would split Ba 5p, Ir 5d and Sn 5p."], "values": {"filled_shells": {"Ba 5p": {"electrons_per_atom": 6.0, "centre_eV": -13.43, "lower_mark_eV": -13.5, "upper_mark_eV": -12.6}, "Ir 5d": {"electrons_per_atom": 8.3, "centre_eV": -2.35, "lower_mark_eV": -4.0, "upper_mark_eV": -1.0}, "Pd 4d": {"electrons_per_atom": 9.4, "centre_eV": -3.15, "lower_mark_eV": -4.3, "upper_mark_eV": -1.9}, "Sn 5s": {"electrons_per_atom": 1.5, "centre_eV": -7.42, "lower_mark_eV": -9.0, "upper_mark_eV": -2.1}, "Sn 5p": {"electrons_per_atom": 2.9, "centre_eV": -2.77, "lower_mark_eV": -5.8, "upper_mark_eV": -0.4}}, "states_at_the_fermi_level_per_eV_per_atom": 0.53, "mean_states_per_eV_per_atom_in_ranges_from_the_fermi_level": {"−1.5 to 0 eV": 0.54, "−0.3 to 0 eV": 0.59, "0 to 0.3 eV": 0.51, "0 to 1.5 eV": 0.47}, "shares_at_the_fermi_level_percent": {"Sn 5p": 42, "Ba 5d": 18, "Pd 4d": 14, "Ir 5d": 14, "Sn 5s": 4, "the rest": 8}, "states_at_the_fermi_level_per_eV_per_atom_of_its_element": {"Ba 5d": 0.49, "Ir 5d": 0.72, "Pd 4d": 0.25, "Sn 5s": 0.05, "Sn 5p": 0.55}}, "structure": {"cell": {"a": 4.677, "c": 11.06}, "sites": [["Ba", "2g", 0, 0.5, 0.2463], ["Ir", "1a", 0, 0, 0], ["Pd", "1b", 0.5, 0.5, 0], ["Pd", "2g", 0, 0.5, 0.6306], ["Sn", "1c", 0.5, 0.5, 0.5], ["Sn", "1d", 0, 0, 0.5], ["Sn", "2g", 0, 0.5, 0.8823]], "relaxed_in": "r²SCAN", "starting_structure": "a calculated one from the Alexandria database"}, "ground_state": {"method": "r²SCAN", "program": "our DFT code", "energy_above_hull_meV_per_atom": 19, "magnetic_order": "none"}, "notes_on_the_results": {"notes": ["Within 1.5 eV of the Fermi level the density of states, per eV and atom and averaged over about 0.1 eV, is highest (0.69) at −0.35 eV. Within 1.5 eV of the Fermi level it is lowest (0.37) at the upper end of that range."]}, "run_times": {"this_property": ["Our DFT code, r²SCAN single point with density of states, 2 runs (10 atoms, 256 k-points, 1,176-point k-mesh for the density of states): 38 to 46 s each on 16 vCPUs (AMD EPYC).", "Of these, the runs added for the analysis of the shells (methods run: r²SCAN) used 10 vCPU-minutes.", "Of these, the runs added for the analysis of the Fermi level (methods run: r²SCAN) used 12 vCPU-minutes.", "A calculation may also rest on runs that weren't added for it."]}}